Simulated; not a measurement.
{"formula": "InHf3N2", "space_group": "P6_3/mmc", "property": "relaxed structure and formation energy", "method": {"name": "r²SCAN", "program": "dft", "known_error": "On compounds other than oxides and halides in our tests, it missed measured formation enthalpies by 0.06 eV per atom and volumes by 1.6% on average. Its competing phases and elements may have used any of our builds. Put on one zero, their energies agreed within 0.13 meV per atom in nine of ten, but about one magnetic run in fifty ended in another state."}, "notes": ["A learned potential took the relaxation's first steps, and DFT finished it. No distortion of lower symmetry was looked for, except any that an order of spins or orbitals brings, so the crystal may be unstable against one.", "The values with spin–orbit coupling rest on a further run, with no atom moved. All the others leave it out.", "The hull is built from a list of measured and predicted phases of these elements, in the same method. Most of those were relaxed by a learned potential and then loosely by DFT, which in a few left the potential's cell as it was.", "In our tests the cohesive energies of 22 transition metals missed by 0.4 eV per atom on average, and a compound carries its elements' errors in proportion.", "The states at the Fermi level are averaged over about 0.1 eV.", "A label such as Hf1 counts that element's sites, in the structure's order.", "The formation energy is relative to tetragonal In, hcp Hf and N₂ molecules.", "Our list of phases has no other structure of this formula, so none was compared."], "values": {"formation_energy_eV_per_atom": -1.37, "energy_above_hull_meV_per_atom": 27, "cohesive_energy_eV_per_atom": 6.55, "band_gap_eV": 0.0, "states_at_fermi_level_per_eV_per_atom": 0.39, "unenhanced_sommerfeld_coefficient_mJ_per_K2_per_mol_of_atoms": 0.92, "density_g_per_cm3": 12.53, "volume_Å3_per_atom": 14.98, "magnetic_order": "none", "formation_energy_with_spin_orbit_eV_per_atom": -1.369, "band_gap_with_spin_orbit_eV": 0.0, "states_at_fermi_level_with_spin_orbit_per_eV_per_atom": 0.39, "dimensions_of_bonding": 3, "is_polar": false, "nearest_neighbours_Å": {"Hf–N": 2.25, "In–Hf": 3.07}, "neighbours": {"In": "6 Hf at 3.07 Å and 6 In at 3.20 Å [anticuboctahedron]", "Hf1": "6 N at 2.25 Å and 12 Hf at 3.20 Å [HfN₆ octahedron]", "Hf2": "3 N at 2.27 Å, 3 In at 3.07 Å and 9 Hf at 3.20 Å", "N": "6 Hf (3 at 2.25 and 3 at 2.27 Å) [NHf₆ octahedron]"}, "lowest_mixture_of_other_formulas": [{"formula": "Hf2InN", "space_group": "P6_3/mmc", "share_of_atoms": 0.667, "formation_energy_eV_per_atom": -1.136, "structure_is_by_analogy": true}, {"formula": "HfN", "space_group": "P6_3/mmc", "share_of_atoms": 0.333, "formation_energy_eV_per_atom": -1.918, "structure_is_from": "OQMD"}], "energy_above_that_mixture_meV_per_atom": 27}, "structure": {"cell": {"a": 3.201, "c": 20.257}, "sites": [["In", "2b", 0, 0, 0.25], ["Hf", "2a", 0, 0, 0], ["Hf", "4f", "1/3", "2/3", 0.1287], ["N", "4f", "1/3", "2/3", 0.5632]], "relaxed_in": "r²SCAN", "before_relaxation": {"source": "a calculated one from the Open Quantum Materials Database", "space_group": "P6_3/mmc", "cell": {"a": 3.205, "c": 20.237}, "sites": [["In", "2b", 0, 0, 0.25], ["Hf", "2a", 0, 0, 0], ["Hf", "4f", "1/3", "2/3", 0.1285], ["N", "4f", "1/3", "2/3", 0.5642]]}}, "notes_on_the_results": {"notes": ["Through its 6 N, Hf1 shares edges with 12 Hf, and corners with 6 Hf (Hf–N–Hf 179°). Through its 3 N, Hf2 shares edges with 3 Hf, and corners with 9 Hf (Hf–N–Hf 89 to 179°). That count leaves out In.", "The HfN in the mixture lies 39 meV per atom below a measured form, which is in space group Fm-3m (COD 1539063).", "No lower state came from starting with parallel or opposed spins."]}, "run_times": {"relaxation_and_ground_state": ["The learned potential PET-MAD, first guess at the structure, which DFT may not use (12 atoms): 17 s on 4 vCPUs (AMD EPYC).", "r²SCAN single point, 12 runs: from 13 s (12 atoms, 242 k-points, light settings) to 1.8 min (24 atoms, 144 k-points, spin-polarised, light settings) on 4 vCPUs, summing to 7.5 min.", "r²SCAN relaxation, 2 runs (12 atoms): 8 s (768 k-points, 4 steps) and 11 s (288 k-points, 6 steps) on 16 vCPUs (AMD EPYC).", "r²SCAN single point with band energies (12 atoms, 288 k-points, bands at 138 k-points): 21 s on 4 vCPUs (Intel Xeon 6975P-C).", "r²SCAN single point with density of states (12 atoms, 162 k-points, 1,296-point k-mesh for the density of states): 28 s on 4 vCPUs (AMD EPYC).", "r²SCAN+SOC single point with density of states (12 atoms, 162 k-points, 1,296-point k-mesh for the density of states): 98 s on 4 vCPUs (Intel Xeon 6975P-C).", "Together these used 46 vCPU-minutes."]}}